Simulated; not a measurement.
{"material": "amorphous Hf₅₈Mg₄₂ oxide", "family": "amorphous high-κ oxides", "design": {"base": "Hf", "second": "Mg", "second_percent": 42, "third": null, "third_percent": 0, "fourth": null, "fourth_percent": 0, "nitrogen": 0}, "nominal_atomic_percent": {"Hf": 22.48, "Mg": 16.28, "O": 61.24}, "method": "One cell of this glass, which learned potentials quenched from the melt and DFT then relaxed. One cell's values scatter about the glass's. Springs kept the hot anions from pairing. So fast a quench leaves more disorder than a real glass has, and the composition may really crystallise or unmix. VASP then calculated the cells in r²SCAN+rVV10 at one k-point, without spin. A cell counts as relaxed if no force is over 0.15 eV/Å. A learned potential proposes how the ions follow a strain or a field, and directions in which it slides are pinned. That can leave one cell's modulus a fifth too high. The moduli are Voigt's averages, an upper bound. Neighbours are counted within 1.32 times the cation's usual distance to its three nearest anions, and their means are over the cations. The mean bond length averages each kind of bond's median. The formation energy is from the elements' crystals and molecules, whose runs had their own cutoff and k-meshes, with no correction. The electrons' responses are plain r²SCAN's. The spectrum is of independent electrons on a finer mesh, with the empty bands raised by HSE06's shift. Tauc's line is fitted where α is 30,000 to 200,000 per cm, and no gap is given where it ends well below the cells' lowest transitions. The index is at 633 nm, from ε∞ in a finite field, with that spectrum's dispersion.", "check_against_measurements": {"summary": "Against measurements on dense films and bulk glasses of oxides and oxynitrides, this method's mean error, and its root-mean-square error in a change, were: density 1% low and 5% (45 cases); Young's modulus 18% low and 21% (29 cases); index 1% high and 3% (34 cases); dielectric constant κ 3% low and 37% (76 cases); Tauc gap 13% low and 23% (31 cases, and 1 with no value). Over amorphous materials of all sorts, they were 1% high and 2% for 50 bond lengths, and 1% high and 13% for 53 coordination numbers. No formation energy or thermal conductivity was compared.", "properties": {"density": {"bar": "met", "least_change_taken_as_resolved": "12%"}, "Young's modulus": {"bar": "missed, with an error in a change of 21% (23% among films), against a bar of 11% and 64% for predicting no change", "least_change_taken_as_resolved": "26%"}, "refractive index": {"bar": "missed, with an error in a change of 4.1% among films, against a bar of 3.5% and 19% for predicting no change", "least_change_taken_as_resolved": "7%"}, "dielectric constant κ": {"bar": "missed, with an error in a change of 37% (45% among films), against a bar of 15% and 90% for predicting no change", "least_change_taken_as_resolved": "57%"}, "Tauc gap": {"bar": "missed, with an error in a change of 23%, against a bar of 9% and 39% for predicting no change", "least_change_taken_as_resolved": "26%"}, "mean bond length": {"bar": "missed, with an error in a change of 2.7% among films, against a bar of 2% and 22% for predicting no change", "least_change_taken_as_resolved": "4%"}, "mean coordination number": {"bar": "missed, with an error in a change of 13% (15% among films), against a bar of 10% and 69% for predicting no change", "least_change_taken_as_resolved": "17%"}}}, "atoms_in_the_cell": {"Hf": 22, "Mg": 16, "O": 60}, "density_g_per_cm3": 7.379, "youngs_modulus_gpa": 143.332, "mean_coordination": 5.737, "mean_bond_length_angstrom": 2.07, "formation_energy_ev_per_atom": -3.47, "static_dielectric_constant": 16.005, "refractive_index": 1.941, "tauc_gap_ev": 5.741, "bulk_modulus_gpa": 128.785, "shear_modulus_gpa": 54.519, "electronic_dielectric_constant": 3.67, "hse06_gap_between_levels_at_gamma_ev": 5.189, "failures": [], "structure_from_the_learned_potential": {"cubic_cell_side_angstrom": 10.569, "positions_angstrom": {"Hf": [[2.564, 2.699, 0.435], [1.321, 0.163, 1.954], [8.058, 2.024, 6.375], [1.222, 8.95, 9.748], [7.613, 4.477, 1.752], [8.406, 6.327, 6.7], [2.462, 7.506, 2.431], [7.119, 1.621, 0.301], [4.496, 1.086, 5.887], [5.356, 6.434, 7.433], [6.306, 9.904, 2.938], [9.941, 1.06, 9.292], [9.79, 4.249, 4.518], [2.698, 3.743, 6.273], [8.86, 9.217, 0.942], [7.057, 9.377, 5.928], [9.766, 7.771, 3.853], [6.648, 6.744, 3.719], [5.193, 2.626, 3.321], [8.191, 3.974, 9.04], [5.533, 7.484, 0.231], [2.783, 5.576, 9.682]], "Mg": [[10.366, 3.755, 0.981], [4.015, 9.314, 7.842], [9.68, 0.398, 4.141], [3.939, 8.039, 4.884], [6.189, 4.24, 5.645], [6.969, 9.335, 8.906], [2.164, 0.986, 7.938], [1.686, 10.022, 5.019], [4.175, 10.26, 0.076], [0.545, 3.561, 8.189], [0.609, 6.375, 7.481], [4.422, 5.259, 2.242], [1.907, 2.663, 3.536], [5.142, 2.808, 8.857], [9.871, 9.287, 6.983], [9.04, 6.732, 9.654]], "O": [[8.434, 5.862, 3.492], [3.577, 2.628, 4.724], [2.08, 8.957, 1.035], [7.244, 5.614, 8.292], [5.788, 8.564, 4.441], [6.482, 6.153, 5.665], [1.025, 2.323, 1.748], [4.577, 4.709, 6.728], [1.414, 2.422, 6.836], [0.023, 10.549, 0.371], [4.002, 6.634, 3.545], [9.438, 2.217, 4.951], [9.594, 7.595, 7.829], [10.103, 9.5, 2.641], [6.716, 3.683, 10.505], [8.242, 7.848, 5.244], [6.216, 2.307, 5.332], [8.377, 0.021, 6.969], [6.91, 2.731, 8.001], [1.796, 7.255, 8.925], [10.162, 7.997, 0.04], [8.214, 0.011, 9.794], [3.729, 3.771, 9.767], [3.713, 3.411, 2.149], [7.695, 10.542, 4.385], [1.206, 2.077, 9.49], [3.051, 0.866, 1.197], [10.171, 6.123, 5.576], [1.254, 4.082, 4.699], [1.128, 0.843, 3.829], [6.789, 2.527, 2.128], [4.732, 6.269, 9.324], [3.913, 2.186, 7.404], [9.319, 3.75, 2.622], [5.932, 4.534, 3.61], [5.101, 8.975, 1.55], [0.401, 10.203, 8.249], [2.816, 10.126, 9.176], [7.494, 7.978, 10.4], [9.039, 2.504, 10.498], [7.84, 8.248, 2.641], [7.549, 0.138, 1.62], [5.38, 1.212, 10.118], [1.96, 4.945, 7.774], [6.227, 6.098, 1.7], [8.25, 4.23, 5.977], [8.835, 5.123, 0.286], [4.024, 7.703, 6.755], [9.413, 2.491, 7.932], [5.147, 8.93, 9.452], [10.512, 9.211, 5.184], [6.921, 7.996, 7.439], [5.605, 10.353, 6.936], [2.978, 10.404, 6.351], [2.643, 8.978, 3.742], [4.965, 0.624, 3.718], [0.719, 6.821, 2.976], [3.499, 6.472, 0.92], [1.449, 4.529, 0.208], [9.802, 5.107, 8.321]]}}, "structure_relaxed_by_dft": {"cubic_cell_side_angstrom": 10.589, "positions_angstrom": {"Hf": [[2.574, 2.703, 0.452], [1.316, 0.16, 1.961], [8.08, 2.037, 6.394], [1.217, 8.97, 9.772], [7.622, 4.476, 1.748], [8.422, 6.346, 6.702], [2.474, 7.521, 2.437], [7.139, 1.625, 0.283], [4.506, 1.088, 5.892], [5.373, 6.45, 7.444], [6.314, 9.919, 2.94], [9.97, 1.068, 9.316], [9.807, 4.268, 4.535], [2.714, 3.743, 6.293], [8.867, 9.244, 0.94], [7.074, 9.395, 5.935], [9.783, 7.801, 3.855], [6.679, 6.754, 3.727], [5.214, 2.642, 3.342], [8.215, 3.991, 9.051], [5.526, 7.488, 0.233], [2.796, 5.574, 9.707]], "Mg": [[10.387, 3.768, 0.991], [4.019, 9.335, 7.847], [9.692, 0.404, 4.152], [3.953, 8.067, 4.886], [6.211, 4.254, 5.654], [6.971, 9.345, 8.929], [2.167, 0.984, 7.948], [1.684, 10.039, 5.028], [4.187, 10.277, 0.067], [0.556, 3.553, 8.199], [0.606, 6.377, 7.526], [4.438, 5.272, 2.256], [1.901, 2.661, 3.554], [5.148, 2.806, 8.86], [9.888, 9.304, 7.004], [9.034, 6.753, 9.681]], "O": [[8.468, 5.879, 3.524], [3.582, 2.627, 4.73], [2.066, 8.965, 1.044], [7.265, 5.635, 8.302], [5.807, 8.578, 4.444], [6.5, 6.167, 5.677], [1.021, 2.318, 1.755], [4.595, 4.719, 6.734], [1.416, 2.421, 6.846], [0.018, 10.57, 0.371], [4.018, 6.652, 3.552], [9.452, 2.23, 4.962], [9.605, 7.606, 7.849], [10.115, 9.529, 2.641], [6.739, 3.687, 10.525], [8.257, 7.864, 5.248], [6.229, 2.317, 5.349], [8.402, 0.029, 6.957], [6.927, 2.74, 8.024], [1.79, 7.257, 8.972], [10.162, 8.027, 0.027], [8.229, 0.017, 9.798], [3.729, 3.759, 9.781], [3.725, 3.418, 2.16], [7.712, 10.551, 4.38], [1.209, 2.082, 9.512], [3.047, 0.856, 1.181], [10.195, 6.128, 5.602], [1.252, 4.09, 4.715], [1.122, 0.84, 3.841], [6.784, 2.532, 2.12], [4.741, 6.265, 9.336], [3.916, 2.197, 7.405], [9.328, 3.765, 2.631], [5.956, 4.546, 3.618], [5.103, 8.983, 1.554], [0.397, 10.22, 8.271], [2.817, 10.14, 9.192], [7.492, 8.003, 10.428], [9.059, 2.511, 10.519], [7.861, 8.269, 2.645], [7.542, 0.139, 1.607], [5.395, 1.207, 10.125], [1.971, 4.945, 7.799], [6.25, 6.111, 1.703], [8.264, 4.244, 5.996], [8.844, 5.134, 0.283], [4.036, 7.716, 6.762], [9.432, 2.496, 7.948], [5.143, 8.93, 9.462], [10.527, 9.224, 5.198], [6.927, 8.013, 7.446], [5.617, 10.371, 6.94], [2.988, 10.424, 6.357], [2.643, 9.0, 3.744], [4.995, 0.634, 3.728], [0.721, 6.851, 2.983], [3.52, 6.49, 0.92], [1.471, 4.54, 0.242], [9.839, 5.102, 8.356]]}}, "run_times": ["melt and quench on the learned potential PET-MAD-S 1.6 (with VASP's single points, to correct its pressure), 6 runs (98 to 101 atoms): 3,012 to 11,733 s each on 4 vCPUs (AMD EPYC, Intel Xeon).", "r²SCAN+rVV10 relaxation in VASP, 6 runs (98 to 101 atoms): 212 to 571 s each on 16 vCPUs (AMD EPYC, Intel Xeon).", "r²SCAN response to a field in VASP, 4 runs (98 atoms): 671 to 1,345 s each on 16 vCPUs (AMD EPYC, Intel Xeon).", "r²SCAN+rVV10 force constants in VASP, 4 runs (98 atoms): 523 to 950 s each on 16 vCPUs (AMD EPYC, Intel Xeon).", "r²SCAN+rVV10 elastic constants in VASP, 6 runs (98 to 101 atoms): 807 to 1,344 s each on 16 vCPUs (AMD EPYC, Intel Xeon).", "HSE06 levels in VASP, 4 runs (98 atoms): 149 to 207 s each on 16 vCPUs (AMD EPYC, Intel Xeon).", "r²SCAN optical spectrum in VASP, 4 runs (98 atoms): 466 to 904 s each on 16 vCPUs (AMD EPYC, Intel Xeon)."]}